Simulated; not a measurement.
{"material": "amorphous SiO₂/largely crystalline HfO₂ with an oxide layer of Ra, at 3.6×10¹⁴ cations/cm²", "family": "thinner and thicker dipole layers between amorphous silica and largely crystalline hafnia", "design": {"dopant": "Ra", "codopant": null, "share": 50, "cations": 4}, "added_cations_1e14_per_cm2": {"Ra": 3.63}, "method": "Learned potentials made this structure. NEP89 quenched the two films, and PET-MAD relaxed them, and then, with every mass set to 25 u, melted the middle of the stack at 5000 K, held it at 3200 K for 4.5 ps, cooled it to 1400 K in 9 ps and then to 100 K, and relaxed it. r²SCAN at 500 eV (PAW, Γ point, dipole correction) then relaxed it for up to 12 steps, towards 0.12 eV/Å. Atoms tagged 0 stayed where the potentials put them, and those tagged 2 moved as one body. The undoped stacks' and crystalline oxides' values were calculated beforehand in the DFT code, with the same PAW files. A threshold shift is the vacuum step of a blank, which is the same stack with a layer of HfO₂, less this stack's. The blank's layer has as many cations as this one. What HSE06 adds to the blank is taken from a blank with eight. No cell was tested for whether bonds still join the silica to the hafnia.", "check_against_measurements": "At this dose the method failed its check. With La, Al and Y, mean shifts from the blank were 0.165 V off, where predicting no shift gives 0.166, though the three came out in the measured order. From the stack with no layer, which wasn't the check's zero, they were 0.05 V off. The measured values were interpolated or scaled from other doses, and the other elements and quantities are unchecked at this one. No measured shift was compared for Ra.", "limits": "There is no silicon channel, gate metal or fixed charge, and the layer was put at the interface by hand. The potentials have no explicit long-range electrostatics. PET-MAD's energies favour large dipoles more than r²SCAN's do, so it probably exaggerates differences between layers. The slab's free faces can set its gap. The melt's height is fixed by an assumed volume for each oxide, which the added thickness mostly repeats.", "note": "This is one small glass. Its step scatters from glass to glass by 0.6 to 1.2 V, depending on the layer, so only the mean of many is a prediction. A state's shares are as the DFT code divides it among the atoms, and another division would give other shares.", "zero_of_the_shifts": "The blank only adds HfO₂ to HfO₂, which should shift nothing, yet its vacuum step lies 0.21 ± 0.05 V from that of the stack with no layer, for an unknown cause. So the zero of these shifts is unsure by about that much, and those from the blank were mostly more negative than the measured ones.", "threshold_shift_of_all_cells_V": {"mean": -0.875, "standard_error": 0.082, "cells": 128, "mean_from_the_stack_with_no_layer": -0.662}, "r2SCAN": {"vacuum_step_hafnia_less_silica_eV": 0.441, "slab_gap_eV": 3.66, "highest_filled_state_shares": {"O": 0.95, "Si": 0.0, "Hf": 0.05, "Ra": 0.0}, "lowest_empty_state_shares": {"O": 0.7, "Si": 0.16, "Hf": 0.07, "Ra": 0.07}, "threshold_shift_V": -2.293, "largest_force_left_eV_per_angstrom": 0.096, "dopants": {"Ra": {"effective_coordination_number": 6.04, "oxygen_bond_angstrom": 2.835, "share_of_its_oxygens_on_Si": 0.5, "share_of_its_oxygens_on_Hf": 0.62}}, "Si_O_Si_bridges": 45, "oxygens_on_one_Si": 6, "O_O_bonds": 0}, "structure_from_the_learned_potentials": {"cell_angstrom": [10.5, 10.5, 28.0], "elements": "O O O O Si O Si O O O O O Si O O Si Si Si O Si Si O O O Si O Si O O Si O O O Si O O O O O Si Si O O Si O O O O O Si Si O O O O O O Si Si O Si O O O Si Si O O Si O O Si O O Hf Hf O O O O O O O O O Hf Hf O Hf O Hf Hf Hf Hf O O Hf O Hf O O O O O O O O Hf Hf O Hf Hf Hf O O O Hf O O O O O O Hf O Hf O O O O O O Hf Hf O O O Hf O O O O Hf Hf Ra O Ra Ra O Ra O O", "tags": "10110000110111101011100100001110110111110001000101110100000011100101001011211212112221121211122221221211121222221122222121121111121221211112221211111111", "positions_angstrom": [[3.424, 7.882, 10.238], [8.443, 6.073, 7.745], [6.212, 4.98, 12.199], [6.13, 1.126, 11.923], [9.724, 2.888, 8.226], [2.887, 0.908, 7.93], [4.263, 3.494, 6.898], [10.034, 6.24, 5.735], [0.752, 9.057, 10.133], [10.486, 9.3, 12.715], [4.219, 4.968, 6.232], [9.942, 6.424, 10.165], [3.38, 1.868, 9.181], [4.462, 5.519, 10.423], [0.847, 4.376, 11.568], [7.697, 0.242, 5.756], [9.116, 1.959, 11.08], [8.454, 5.959, 6.112], [8.535, 0.635, 11.854], [1.47, 2.861, 11.56], [4.703, 5.512, 12.036], [3.634, 6.554, 8.093], [2.22, 6.694, 5.929], [8.222, 3.188, 11.616], [1.938, 1.7, 6.844], [7.77, 4.581, 5.521], [6.352, 8.117, 6.015], [4.83, 7.526, 5.871], [7.728, 5.238, 10.135], [5.612, 0.174, 10.718], [7.705, 1.81, 14.14], [3.028, 2.708, 6.142], [8.893, 8.808, 8.986], [8.98, 5.556, 9.166], [8.655, 2.882, 7.039], [9.178, 1.933, 9.458], [4.558, 7.108, 12.536], [2.223, 2.413, 12.902], [2.265, 2.372, 10.241], [7.324, 0.77, 12.98], [7.491, 9.409, 8.399], [9.236, 10.458, 5.312], [0.541, 7.594, 7.83], [1.081, 8.704, 11.761], [6.641, 9.567, 5.283], [3.904, 3.24, 8.491], [10.012, 4.357, 8.861], [6.732, 10.004, 9.728], [6.643, 8.289, 7.598], [3.376, 6.387, 9.62], [7.74, 4.741, 11.725], [2.601, 9.101, 12.315], [7.672, 0.173, 7.39], [1.13, 7.049, 11.899], [0.144, 10.117, 7.597], [0.609, 8.67, 5.428], [5.844, 3.1, 6.727], [0.024, 8.908, 8.678], [0.727, 7.261, 6.229], [7.322, 1.73, 5.204], [0.819, 5.838, 10.878], [0.113, 1.966, 11.661], [1.921, 5.737, 9.726], [1.306, 0.767, 5.672], [0.179, 10.134, 5.967], [3.907, 8.346, 11.698], [0.671, 2.4, 7.645], [8.635, 5.596, 12.726], [3.73, 6.478, 6.496], [7.495, 7.1, 5.469], [4.52, 0.998, 9.911], [7.357, 3.101, 6.11], [2.343, 4.479, 18.153], [3.654, 0.427, 17.723], [7.398, 7.142, 22.368], [3.309, 2.704, 17.645], [6.168, 7.983, 16.549], [8.546, 1.893, 22.796], [3.62, 4.662, 12.802], [8.872, 3.644, 20.983], [4.661, 1.393, 14.54], [7.18, 1.767, 18.845], [3.295, 5.389, 22.794], [0.898, 3.64, 20.79], [0.859, 8.892, 22.749], [1.71, 10.412, 18.836], [0.581, 3.61, 18.653], [8.547, 8.891, 22.796], [6.315, 3.756, 18.641], [6.146, 3.645, 20.784], [7.358, 9.332, 15.757], [6.2, 2.275, 15.491], [10.247, 8.754, 17.125], [7.398, 3.643, 22.37], [3.301, 8.896, 22.793], [6.105, 8.894, 22.738], [4.737, 8.895, 21.263], [2.597, 2.838, 15.75], [9.989, 8.893, 21.274], [3.3, 1.893, 22.792], [8.931, 10.443, 16.596], [3.617, 3.643, 20.975], [9.92, 1.927, 19.216], [1.132, 10.151, 16.831], [5.17, 3.218, 17.072], [3.622, 7.143, 20.983], [5.552, 3.875, 14.595], [4.737, 1.895, 21.263], [7.401, 0.142, 22.37], [0.856, 1.894, 22.751], [9.989, 1.894, 21.275], [2.151, 3.641, 22.373], [5.569, 0.378, 18.615], [5.099, 9.394, 11.554], [8.87, 7.146, 20.978], [6.101, 5.394, 22.74], [2.151, 7.143, 22.374], [6.148, 7.141, 20.782], [0.9, 7.146, 20.789], [7.066, 5.549, 17.981], [3.621, 0.146, 20.976], [2.417, 8.624, 18.993], [6.312, 0.356, 16.68], [2.155, 0.142, 22.375], [3.776, 6.872, 17.658], [1.943, 6.665, 18.66], [4.723, 2.135, 19.225], [7.667, 3.09, 16.736], [7.143, 9.826, 13.768], [0.853, 5.397, 22.742], [0.988, 7.202, 17.032], [8.543, 5.396, 22.793], [4.734, 5.392, 21.265], [3.727, 3.108, 14.139], [6.105, 1.896, 22.737], [10.229, 9.18, 19.01], [4.925, 5.205, 19.226], [5.61, 6.966, 18.425], [1.909, 1.965, 18.839], [8.874, 0.143, 20.984], [0.899, 0.142, 20.794], [6.148, 0.142, 20.783], [8.773, 1.68, 17.64], [9.985, 5.396, 21.269], [0.418, 1.388, 14.651], [5.282, 8.928, 19.083], [8.296, 8.107, 11.978], [8.278, 5.372, 15.577], [8.869, 8.015, 15.789], [3.573, 8.88, 15.983], [10.247, 2.948, 16.895], [0.012, 5.461, 19.093]]}, "structure_after_r2SCAN": {"cell_angstrom": [10.5, 10.5, 28.0], "elements": "O O O O Si O Si O O O O O Si O O Si Si Si O Si Si O O O Si O Si O O Si O O O Si O O O O O Si Si O O Si O O O O O Si Si O O O O O O Si Si O Si O O O Si Si O O Si O O Si O O Hf Hf O O O O O O O O O Hf Hf O Hf O Hf Hf Hf Hf O O Hf O Hf O O O O O O O O Hf Hf O Hf Hf Hf O O O Hf O O O O O O Hf O Hf O O O O O O Hf Hf O O O Hf O O O O Hf Hf Ra O Ra Ra O Ra O O", "tags": "10110000110111101011100100001110110111110001000101110100000011100101001011211212112221121211122221221211121222221122222121121111121221211112221211111111", "positions_angstrom": [[3.458, 7.912, 10.205], [8.443, 6.073, 7.745], [6.194, 4.907, 12.156], [6.102, 1.177, 11.86], [9.724, 2.888, 8.226], [2.887, 0.908, 7.93], [4.263, 3.494, 6.898], [10.034, 6.24, 5.735], [0.75, 9.065, 10.13], [10.564, 9.397, 12.745], [4.219, 4.968, 6.232], [9.973, 6.451, 10.136], [3.365, 1.87, 9.187], [4.553, 5.56, 10.347], [0.812, 4.39, 11.556], [7.697, 0.242, 5.756], [9.077, 1.955, 11.038], [8.454, 5.959, 6.112], [8.492, 0.637, 11.806], [1.429, 2.868, 11.525], [4.706, 5.468, 11.978], [3.634, 6.554, 8.093], [2.22, 6.694, 5.929], [8.195, 3.202, 11.529], [1.938, 1.7, 6.844], [7.77, 4.581, 5.521], [6.352, 8.117, 6.015], [4.83, 7.526, 5.871], [7.739, 5.312, 10.151], [5.601, 0.17, 10.706], [7.674, 1.877, 14.065], [3.028, 2.708, 6.142], [8.892, 8.803, 8.966], [8.99, 5.571, 9.179], [8.655, 2.882, 7.039], [9.156, 1.913, 9.411], [4.54, 7.06, 12.493], [2.165, 2.357, 12.838], [2.224, 2.396, 10.192], [7.282, 0.816, 12.934], [7.491, 9.409, 8.399], [9.236, 10.458, 5.312], [0.541, 7.594, 7.83], [1.104, 8.741, 11.771], [6.641, 9.567, 5.283], [3.904, 3.24, 8.491], [10.012, 4.357, 8.861], [6.71, 9.998, 9.701], [6.643, 8.289, 7.598], [3.408, 6.406, 9.625], [7.738, 4.749, 11.736], [2.638, 9.1, 12.283], [7.672, 0.173, 7.39], [1.083, 7.086, 11.929], [0.144, 10.117, 7.597], [0.609, 8.67, 5.428], [5.844, 3.1, 6.727], [0.024, 8.908, 8.678], [0.727, 7.261, 6.229], [7.322, 1.73, 5.204], [0.82, 5.866, 10.902], [0.072, 1.98, 11.598], [1.958, 5.764, 9.782], [1.306, 0.767, 5.672], [0.179, 10.134, 5.967], [3.938, 8.333, 11.681], [0.671, 2.4, 7.645], [8.631, 5.587, 12.739], [3.73, 6.478, 6.496], [7.495, 7.1, 5.469], [4.479, 0.967, 9.902], [7.357, 3.101, 6.11], [2.224, 4.6, 18.001], [3.557, 0.539, 17.627], [7.28, 7.249, 22.236], [3.226, 2.844, 17.547], [6.019, 8.172, 16.47], [8.428, 1.999, 22.664], [3.534, 4.598, 12.579], [8.754, 3.75, 20.851], [4.674, 1.485, 14.426], [7.087, 1.899, 18.762], [3.178, 5.495, 22.661], [0.78, 3.746, 20.658], [0.741, 8.998, 22.616], [1.66, 10.54, 18.715], [0.493, 3.699, 18.548], [8.43, 8.997, 22.664], [6.233, 3.901, 18.51], [6.029, 3.751, 20.651], [7.246, 9.463, 15.685], [6.157, 2.496, 15.382], [10.136, 8.921, 17.024], [7.281, 3.749, 22.237], [3.184, 9.002, 22.66], [5.988, 9.0, 22.605], [4.62, 9.001, 21.131], [2.511, 2.896, 15.652], [9.872, 9.0, 21.142], [3.183, 2.0, 22.66], [8.847, 10.586, 16.482], [3.5, 3.749, 20.843], [9.827, 2.014, 19.077], [1.056, 10.268, 16.728], [5.074, 3.333, 16.959], [3.504, 7.25, 20.851], [5.382, 4.011, 14.493], [4.62, 2.001, 21.13], [7.283, 0.248, 22.237], [0.739, 2.001, 22.619], [9.871, 2.0, 21.143], [2.033, 3.748, 22.241], [5.46, 0.492, 18.477], [5.136, 9.381, 11.554], [8.753, 7.252, 20.846], [5.983, 5.5, 22.608], [2.033, 7.249, 22.242], [6.03, 7.248, 20.649], [0.782, 7.252, 20.657], [6.985, 5.71, 17.89], [3.503, 0.252, 20.844], [2.282, 8.723, 18.877], [6.27, 0.543, 16.586], [2.038, 0.249, 22.242], [3.636, 6.977, 17.532], [1.822, 6.781, 18.509], [4.624, 2.252, 19.098], [7.562, 3.287, 16.682], [7.093, 9.866, 13.681], [0.736, 5.504, 22.609], [0.823, 7.308, 16.894], [8.426, 5.502, 22.66], [4.617, 5.499, 21.133], [3.639, 3.121, 14.049], [5.987, 2.002, 22.604], [10.08, 9.267, 18.905], [4.811, 5.304, 19.079], [5.484, 7.092, 18.282], [1.836, 2.093, 18.748], [8.756, 0.249, 20.851], [0.782, 0.248, 20.662], [6.031, 0.248, 20.651], [8.642, 1.813, 17.531], [9.867, 5.502, 21.136], [0.298, 1.365, 14.567], [5.163, 9.043, 18.96], [8.353, 8.108, 12.013], [8.845, 5.476, 15.883], [8.753, 8.159, 15.704], [3.399, 8.966, 15.879], [10.127, 3.097, 16.784], [-0.133, 5.547, 18.937]]}, "run_times": ["melt and quench of 2 cells with the learned potential PET-MAD, 64 runs (152 atoms): 1,861 to 4,522 s each on 4 vCPUs (AMD EPYC, Intel Xeon).", "r²SCAN relaxation, 128 runs (152 atoms): 225 to 1,373 s each on 16 vCPUs (AMD EPYC, Intel Xeon).", "HSE06 single point, 4 runs (152 atoms): 377 to 443 s each on 16 vCPUs (AMD EPYC)."]}